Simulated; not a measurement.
{"formula": "Ag5Ga2Sn", "space_group": "Immm", "property": "plasma frequency and Fermi velocity", "method": {"name": "r²SCAN", "program": "The DFT code and BoltzTraP2 26.3.1", "known_error": "In our tests on 28 metals, its plasma frequencies missed the measured ones by 13% in the median and were mostly too high, most of all in the magnets Fe and FeSn, at 1.7 and 2.6 times the measured."}, "notes": ["BoltzTraP2 interpolated the bands from 5040 irreducible k-points. The sums over the Fermi surface are at 300 K, without spin–orbit coupling. The plasma frequency is Drude's, unscreened. All electrons are taken to have one mean free path λ, which isn't calculated. Correlations that make electrons heavier are left out.", "The remaining notes are on the crystal's structure and ground state.", "r²SCAN puts grey tin, the reference for Sn, about 0.1 eV per atom too far below white tin, the metal (against the real difference in Mehl et al., arXiv:2010.07168). So a metal's formation energy can be about 0.1 eV too high for each Sn atom, as our fit to measured intermetallics also finds, with a wide scatter. That changes its energy above the hull only where elemental Sn is a competing phase."], "structure": {"cell": {"a": 3.049, "b": 8.872, "c": 10.833}, "sites": [["Ag", "2a", 0, 0, 0], ["Ag", "8l", 0, 0.271, 0.3651], ["Ga", "4i", 0, 0, 0.2469], ["Sn", "2d", 0.5, 0, 0.5]], "relaxed_in": "r²SCAN", "starting_structure": "a calculated one from the Alexandria database"}, "values": {"plasma_frequency_eV": 6.84, "rms_fermi_velocity_1e5_m_per_s": 10.5, "resistivity_times_mean_free_path_1e-16_ohm_m2": 11.8, "lowest_plasma_frequency_eV": 6.23, "highest_plasma_frequency_eV": 7.15, "resistivity_times_mean_free_path_along_best_axis_1e-16_ohm_m2": 10.7, "resistivity_times_mean_free_path_along_worst_axis_1e-16_ohm_m2": 13.8}, "ground_state": {"method": "r²SCAN", "program": "dft", "energy_above_hull_meV_per_atom": 82, "magnetic_order": "none"}, "notes_on_the_results": {"notes": ["The plasma frequency is 7.15 eV along c, 7.11 along a and 6.23 along b, with a root mean square of 6.84. On their own k-mesh, these sums have 0.30 states per eV and atom at the Fermi level.", "The resistivity times λ is 10.7 × 10⁻¹⁶ Ω m² along a, 11.3 along c and 13.8 along b, with a harmonic mean of 11.8."]}, "run_times": {"this_property": ["r²SCAN single point with band energies (8 atoms, 324 k-points, bands at 102 k-points): 22 s on 4 vCPUs (Intel Xeon).", "r²SCAN single point with band energies, 13 runs (8 atoms, 324 k-points): from 11 s (bands at 259 k-points) to 19 s (bands at 1,008 k-points) on 16 vCPUs, summing to 3.6 min.", "BoltzTraP2, band interpolation and Boltzmann transport, 4 runs (8 atoms, 5 bands): from 9 s (102 irreducible k-points) to 22 s (1,781 irreducible k-points) on 4 vCPUs (AMD EPYC), summing to 51 s.", "BoltzTraP2, band interpolation and Boltzmann transport (8 atoms, 5 bands, 5,040 irreducible k-points): 2.6 min on 32 vCPUs (AMD EPYC).", "Together these used 2.4 vCPU-hours."]}}